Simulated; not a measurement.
{"formula": "Zr2CuAg", "space_group": "P4mm", "property": "relaxed structure and formation energy", "method": {"name": "r²SCAN", "program": "dft", "known_error": "On alloys and other crystals with few anions or none in our tests, it missed measured formation enthalpies by 0.05 eV per atom and volumes by 1.5% on average. Its competing phases and elements may have used any of our builds. Put on one zero, their energies agreed within 0.13 meV per atom in nine of ten, but about one magnetic run in fifty ended in another state."}, "notes": ["A learned potential took the relaxation's first steps, and DFT finished it. No distortion of lower symmetry was looked for, except any that an order of spins or orbitals brings, so the crystal may be unstable against one.", "The hull is built from a list of measured and predicted phases of these elements, in the same method. Most of those were relaxed by a learned potential and then loosely by DFT, which in a few left the potential's cell as it was.", "In our tests the cohesive energies of 22 transition metals missed by 0.4 eV per atom on average, and a compound carries its elements' errors in proportion.", "The states at the Fermi level are averaged over about 0.1 eV.", "A label such as Zr1 counts that element's sites, in the structure's order.", "The formation energy is relative to ω-Zr (lower in r²SCAN than its usual form), fcc Cu and fcc Ag.", "Our list of phases has no other structure of this formula, so none was compared."], "structure": {"cell": {"a": 3.384, "c": 6.525}, "sites": [["Zr", "1a", 0, 0, 0], ["Zr", "1b", 0.5, 0.5, 0.3023], ["Cu", "1a", 0, 0, 0.5303], ["Ag", "1b", 0.5, 0.5, 0.7427]], "relaxed_in": "r²SCAN", "before_relaxation": {"source": "a calculated one from the Alexandria database", "space_group": "P4mm", "cell": {"a": 3.399, "c": 6.606}, "sites": [["Zr", "1a", 0, 0, 0], ["Zr", "1b", 0.5, 0.5, 0.2986], ["Cu", "1a", 0, 0, 0.527], ["Ag", "1b", 0.5, 0.5, 0.7412]]}}, "values": {"formation_energy_eV_per_atom": -0.105, "energy_above_hull_meV_per_atom": 38, "cohesive_energy_eV_per_atom": 4.64, "band_gap_eV": 0.0, "states_at_fermi_level_per_eV_per_atom": 0.56, "unenhanced_sommerfeld_coefficient_mJ_per_K2_per_mol_of_atoms": 1.33, "density_g_per_cm3": 7.86, "volume_Å3_per_atom": 18.69, "magnetic_order": "none", "dimensions_of_bonding": 3, "is_polar": true, "nearest_neighbours_Å": {"Cu–Ag": 2.77, "Zr–Cu": 2.82, "Zr–Ag": 2.87}, "neighbours": {"Zr1": "4 Ag at 2.92 Å, 2 Cu at 3.07 and 3.46 Å and 8 Zr (4 at 3.10 and 4 at 3.38 Å)", "Zr2": "4 Cu at 2.82 Å, 1 Ag at 2.87 Å and 8 Zr (4 at 3.10 and 4 at 3.38 Å)", "Cu": "4 Ag at 2.77 Å, 6 Zr (4 at 2.82, 1 at 3.07 and 1 at 3.46 Å) and 4 Cu at 3.38 Å", "Ag": "4 Cu at 2.77 Å and 5 Zr (1 at 2.87 and 4 at 2.92 Å)"}, "shortest_distances_of_other_pairs_Å": {"Ag–Ag": 3.38}, "lowest_mixture_of_other_formulas": [{"formula": "ZrAg", "space_group": "P4/nmm", "share_of_atoms": 0.5, "formation_energy_eV_per_atom": -0.123, "structure_is_from": "the Materials Project"}, {"formula": "Zr7Cu10", "space_group": "Cmce", "share_of_atoms": 0.327, "formation_energy_eV_per_atom": -0.183, "structure_is_from": "the Materials Project"}, {"formula": "Zr2Cu", "space_group": "I4/mmm", "share_of_atoms": 0.173, "formation_energy_eV_per_atom": -0.128, "structure_is_from": "the Materials Project"}], "energy_above_that_mixture_meV_per_atom": 38}, "notes_on_the_results": {"notes": ["No lower state came from starting with parallel spins."]}, "run_times": {"relaxation_and_ground_state": ["The learned potential PET-MAD, first guess at the structure, which DFT may not use (4 atoms): 15 s on 4 vCPUs (AMD EPYC).", "r²SCAN single point, 4 runs (4 atoms): from 8 s (128 k-points, spin-polarised) to 15 s (432 k-points, spin-polarised, light settings) on 4 vCPUs (AMD EPYC), summing to 46 s.", "r²SCAN relaxation (4 atoms, 486 k-points, 5 steps): 12 s on 4 vCPUs (AMD EPYC).", "r²SCAN relaxation (4 atoms, 2,744 k-points, 5 steps): 16 s on 16 vCPUs (AMD EPYC).", "r²SCAN single point with band energies (4 atoms, 576 k-points, bands at 270 k-points): 26 s on 4 vCPUs (AMD EPYC).", "Together these used 11 vCPU-minutes."]}}